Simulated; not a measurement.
{"formula": "ScZrCSe", "space_group": "P-6m2", "property": "orbital make-up of the electronic states", "method": {"name": "r²SCAN, with Löwdin's projections of the states", "program": "our DFT code", "known_error": "In our tests on 61 crystals, our DFT code and VASP agreed within 0.05 eV on a centre and 1 point on a share nine times in ten, but another choice of orbitals often changes a share by 10 to 60% of itself, and typically moves a centre by 0.1 eV, or by 0.3 for an early metal's d and 0.7 for a metal's p."}, "notes": ["Our DFT code projects the states on free atoms' orbitals, made orthogonal by Löwdin's method, and our own script averages over energy, so counts and shares are approximate.", "A shell's centre is the mean energy of the middle 80% of its filled states, over all its element's atoms, and its marks are the means around their 10% and 90% points. Its count includes its share of the bonds, so a formally empty shell has one too.", "Energies are from the Fermi level, and states are counted down to −17 eV. A shell may have gaps between its marks, so its centre is a mean and needn't be a level. Weight in a distant band can pull a mark far out, and the centre too.", "Densities of states are of both spins, and are converged to about 5%, except beside narrow peaks and in dips. Those at the Fermi level are averaged over about 0.1 eV, so beside a steep edge they take in its tail.", "The rest of the states lies in shells that aren't named, such as most elements' outer s, or in no orbital, as between the atoms. Most metals' empty p shells aren't projected on, so their neighbours' counts and shares take in part of that weight.", "The d shell of Sc is wide enough to take in part of the neighbours' states, so its weight in the filled states and at the Fermi level can be too high.", "These states are calculated without spin–orbit coupling, which would split Se 4p."], "values": {"filled_shells": {"Sc 3d": {"electrons_per_atom": 1.8, "centre_eV": -2.76, "lower_mark_eV": null, "upper_mark_eV": -0.3}, "Zr 4d": {"electrons_per_atom": 2.9, "centre_eV": null, "lower_mark_eV": null, "upper_mark_eV": -0.5}, "C 2p": {"electrons_per_atom": 3.4, "centre_eV": -2.79, "lower_mark_eV": -4.1, "upper_mark_eV": -2.0}, "Se 4p": {"electrons_per_atom": 4.7, "centre_eV": -4.17, "lower_mark_eV": -5.9, "upper_mark_eV": -2.1}}, "states_at_the_fermi_level_per_eV_per_atom": 0.48, "mean_states_per_eV_per_atom_in_ranges_from_the_fermi_level": {"−1.5 to 0 eV": 0.2, "−0.3 to 0 eV": 0.45, "0 to 0.3 eV": 0.45, "0 to 1.5 eV": 0.33}, "shares_at_the_fermi_level_percent": {"Zr 4d": 54, "Sc 3d": 32, "C 2p": 6, "Se 4p": 4, "the rest": 4}, "states_at_the_fermi_level_per_eV_per_atom_of_its_element": {"Sc 3d": 0.61, "Zr 4d": 1.04, "C 2p": 0.12, "Se 4p": 0.077}}, "structure": {"cell": {"a": 3.486, "c": 12.473}, "sites": [["Sc", "2g", 0, 0, 0.3518], ["Zr", "2h", "1/3", "2/3", 0.1567], ["C", "2i", "2/3", "1/3", 0.2492], ["Se", "1a", 0, 0, 0], ["Se", "1d", "1/3", "2/3", 0.5]], "relaxed_in": "r²SCAN", "starting_structure": "a calculated one from the Open Quantum Materials Database"}, "ground_state": {"method": "r²SCAN", "program": "our DFT code", "energy_above_hull_meV_per_atom": 54, "magnetic_order": "none"}, "notes_on_the_results": {"notes": ["Part of Zr 4d lies far down, among the s bands, which pull its lower mark down to −8.9 eV, and can pull its centre too, which comes out at −3.45 eV, so neither is given as a value.", "Part of Sc 3d lies far down, among the s bands, which pull its lower mark down to −8.3 eV, so that isn't given as a value.", "Within 1.5 eV of the Fermi level the density of states, per eV and atom and averaged over about 0.1 eV, is highest (0.52) at +1.35 eV. Within 1.5 eV of the Fermi level it is lowest (0.047) at −1.00 eV."]}, "run_times": {"this_property": ["Our DFT code, r²SCAN single point with density of states (8 atoms, 432 k-points, 2,904-point k-mesh for the density of states): 59 s on 4 vCPUs (Intel Xeon)."]}}